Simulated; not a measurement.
{"property": "XPS core-level shifts at a defect", "host": "diamond", "formula": "C", "space_group": "Fd-3m", "defect": "B on a site of C next to Mg on a site of C", "symbol": "B_C–Mg_C(-1)", "charge": -1, "series": ["Core-level shifts of Mg in diamond", "Core-level shifts of the host's atoms around a guest on a site of C next to Mg on a site of C in diamond"], "method": "Every value is calculated by DFT, and not measured, in the plane-wave PAW program VASP 6.6.1. The cell has 216 sites, on a lattice from r²SCAN in our DFT code, with one mean-value k-point, a cutoff of 410 eV and the PAW files B_GW, C and Mg_GW. The start is the lowest state of this charge in an earlier search of many sites, shapes and spins, in r²SCAN and HSE06. Its relaxation is in the meta-GGA r²SCAN, as a closed shell. That state's bonds, charges and core levels are used to choose at most three atoms, within 5.5 Å of the defect. On that structure, r²SCAN, the screened hybrid HSE06 and the GGA PBEsol give each one's binding energy as the difference of two total energies (ΔSCF), without and with a whole core hole. Its electron leaves the cell, the valence electrons relax, and the atoms and the other core electrons are held. The hole has no spin, and there is no spin–orbit coupling. Such an energy holds a constant of the PAW file, so only its shift is given, from a reference in the same supercell. Our own code aligns each cell with the perfect one by its far atoms' core levels, and takes out the potential of a charged defect's images, as Kumagai and Oba's point charges (Phys. Rev. B 89, 195205) in the crystal's calculated static permittivity. The warm-ups start from neutral atoms' density, which in a charged cell draws a harmless warning from VASP's mixer (BRMIX).", "definitions": "A positive shift is to a higher binding energy. It's that between two peaks of one sample, with one Fermi level, in the limit of few defects. A defect that moves the Fermi level also moves all the peaks together, which isn't counted. A charged defect's own potential is counted, with no screening by free carriers or by a nearby defect of the other sign. The initial-state part is from the Kohn–Sham core level in the ground state, and the screening part is the rest, which is negative where the electrons screen the hole better than at the reference. The final state is the one that an SCF with a closed shell reached, and there are no satellites, widths or intensities. Few atoms lie beside a dilute defect, so a shift doesn't show that its peak could be seen. A small v is a vacancy.", "lab_check": "This method missed its lab check, whose mark was a mean miss of 25%. On 36 shifts of a host's atom with one or two known bonds changed, r²SCAN's mean miss was 0.63 eV, or 56% of the measured shifts' mean size (59% in HSE06 and 52% in PBEsol). Of the 34 that were measured at 0.3 eV or more, it gave 33 the right sign and 1 almost no shift, but it gave the smaller shift of Si–H in silicon the wrong sign. All are lines of O, C, Si, Ge or As, so no metal's line was checked, and none was measured at a lone defect in a bulk crystal. They are of the same bond at a surface, at an interface or in a film, where its strain, screening and charge differ. Our shift was too large in 13 of the 14 where our defect was charged (mostly O–H), and too small in 15 of the 22 where it was neutral. On 6 shifts between two forms of a guest, mostly in heavily doped or implanted samples, r²SCAN's mean miss was 2.55 eV (89%), with every sign right. Most of that miss is from two shifts in SiO₂ between forms of opposite charge, which it made about 2.5 times too large.", "known_error": "In our tests in r²SCAN, a cell about twice as large moved 35 shifts at 16 charged defects by a mean 0.02 eV (1.5% of their mean size) and at most 0.08, and 12 shifts at 6 neutral ones by a mean 0.04 eV (6%) and at most 0.15, at a deep defect in silicon. A cutoff of 600 eV with harder PAW files for the light elements moved 20 shifts by a mean 0.01 eV (0.7%). Like atoms' core levels in the perfect cells differ by up to 0.04 eV, and mostly by under 0.01, so a shift of under 0.1 eV means little. Searching 61 defects again, with three times the random moves, found a lower state at 7 of their 183 stable charges (4%).", "notes": ["A list of an atom's neighbours stops at twelve or fourteen, and may skip mere contacts, so more atoms can lie within its range of lengths.", "With one k-point, atoms that should be alike beside a deep defect in silicon can differ in their places and shifts, and the most shifted of them is the one given. This host has shown the same error.", "In our test on one pair of gas molecules, the frozen core of this PAW file for Mg made the Mg 2p shift 13% larger than all-electron ΔSCF's in PySCF.", "In our test on one pair of gas molecules, the frozen core of this PAW file for B made the B 1s shift 7% larger than all-electron ΔSCF's in PySCF."], "lines": [{"line": "Mg 2p", "atom": "Mg1", "which": "the defect's own Mg", "neighbours_in_r²SCAN": "12 C at 1.86 to 2.58 Å and 1 B at 1.90 Å", "against": "the line of Mg_C(-2) in the same crystal", "shift_eV": {"r²SCAN": 2.5, "HSE06": 2.58, "PBEsol": 2.38}, "agreement_between_methods": "The three methods agree on the sign. They span 0.20 eV, or 8% of their mean size.", "parts_in_r²SCAN_eV": {"initial_state": 2.4, "screening": 0.1}, "alignment_and_images_included_in_r²SCAN_eV": 0.64, "reference_sites_in_r²SCAN": [{"neighbours": "14 C at 1.83 to 2.56 Å"}]}, {"line": "B 1s", "atom": "B2", "which": "the defect's own B", "neighbours_in_r²SCAN": "3 C at 1.52 Å and 1 Mg at 1.90 Å", "against": "the line of B_C(-1) in the same crystal", "no_value": {"r²SCAN": "With the core hole, the electrons didn't pass our tests of convergence."}}, {"line": "C 1s", "atom": "C3", "which": "the C whose bonds the defect changes most, or one of several such, which is on or near a site of its own, 1.5 Å from the nearest part of the defect", "neighbours_in_r²SCAN": "1 B at 1.52 Å, 3 C at 1.54 to 1.57 Å and 1 Mg at 2.40 Å", "against": "the line of C in the perfect crystal", "shift_eV": {"r²SCAN": -0.96, "HSE06": -0.97, "PBEsol": -0.98}, "agreement_between_methods": "The three methods agree on the sign. They span 0.02 eV, or 2% of their mean size.", "parts_in_r²SCAN_eV": {"initial_state": -0.95, "screening": -0.01}, "alignment_and_images_included_in_r²SCAN_eV": -0.58, "reference_sites_in_r²SCAN": [{"neighbours": "4 C at 1.54 Å"}]}], "structure_in_r²SCAN": {"shape": "One Mg lies on a 4-fold site of C, with 11 C at 1.86 to 2.58 Å and 1 B at 1.90 Å. One B lies 0.55 Å from a 4-fold site of C, with 3 C at 1.52 Å and 1 Mg at 1.90 Å. Those two atoms are 1.90 Å apart.", "largest_force_eV_per_Å": 0.03, "triplet_above_the_closed_shell_at_this_structure_and_k_point_eV": 1.25, "nearest_and_most_shifted_atoms": {"columns": "atom, x, y and z (Å from the defect's middle), and initial-state shift (eV; B 1s, C 1s and Mg 2p) from its own site in the perfect crystal, or for one of the defect's own atoms from its reference", "rows": ["Mg1 0.547 -0.547 -0.547 +2.40", "B2 -0.547 0.547 0.548 +3.26", "C3 0.710 1.149 1.149 -0.95", "C4 -1.148 -0.710 1.149 -0.95", "C5 -1.148 1.149 -0.710 -0.95", "C6 -0.387 -1.682 -1.682 -3.94", "C7 1.682 0.387 -1.682 -3.94", "C8 1.682 -1.682 0.387 -3.94", "C9 -0.232 2.040 2.040 +0.09", "C10 -2.040 0.232 2.040 +0.09", "C11 -2.040 2.040 0.233 +0.09", "C12 -1.125 1.126 2.919 -0.15", "C13 -1.125 2.919 1.126 -0.15", "C14 -2.919 1.125 1.126 -0.15", "C15 -1.156 -0.691 -2.475 -1.02", "C16 0.691 1.156 -2.476 -1.02", "C17 0.691 -2.476 1.156 -1.02", "C18 0.630 -2.453 -2.453 -1.10", "C19 2.453 -0.630 -2.453 -1.10", "C20 2.453 -2.453 -0.630 -1.10"]}, "references": {"B_C(-1)": "One B lies on a 4-fold site of C, with 4 C at 1.58 Å.", "Mg_C(-2)": "One Mg lies on a 4-fold site of C, with 12 C at 1.83 to 2.56 Å."}, "primitive_cell_Å": ["0.0000 1.7799 -1.7799", "-1.7799 -1.7799 0.0000", "0.0000 1.7799 1.7799"], "supercell_matrix": [[-3, 0, 3], [-3, 0, -3], [-3, -6, -3]], "nearest_image_Å": 10.7}, "run_times": ["r²SCAN relaxation in VASP, with core levels and a triplet's single point, 3 runs (216 atoms): 262 to 443 s each on 16 vCPUs (AMD EPYC, Intel Xeon).", "r²SCAN relaxation of the perfect cell in VASP, with core levels and Bader charges (216 atoms): 156 s on 16 vCPUs (AMD EPYC).", "r²SCAN single point in VASP, and its Bader charges in critic2 (216 atoms): 141 s on 16 vCPUs (AMD EPYC).", "r²SCAN single points without a core hole and with each, in VASP, from a semilocal warm-up, 4 runs (216 atoms): 139 to 1,702 s each on 16 vCPUs (AMD EPYC, Intel Xeon).", "HSE06 single point without a core hole, in VASP, from a semilocal warm-up, 3 runs (216 atoms): 252 to 385 s each on 16 vCPUs (AMD EPYC, Intel Xeon).", "HSE06 single point with a core hole, in VASP, from a semilocal warm-up, 4 runs (216 atoms): 319 to 462 s each on 16 vCPUs (AMD EPYC, Intel Xeon).", "PBEsol single points without a core hole and with each, in VASP, from a semilocal warm-up, 3 runs (216 atoms): 91 to 366 s each on 16 vCPUs (AMD EPYC).", "PBEsol single point without a core hole, in VASP, from a semilocal warm-up (216 atoms): 80 s on 16 vCPUs (AMD EPYC)."]}